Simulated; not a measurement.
{"formula": "EuC10", "space_group": "Im-3", "property": "Bader charges", "method": {"name": "r²SCAN, with Bader's analysis of the density", "program": "our DFT code", "known_error": "In our tests on over 100 crystals, our DFT code's and VASP's mean charges of an element differed by 0.01 e in the median, and by about 0.3 e at most, in perchlorates, where our DFT code's match a calculation with all the electrons."}, "notes": ["Sites are numbered by element in the order of the structure's list, and are given only where an element's atoms differ by 0.05 e or more.", "A Bader charge is not an oxidation state: in a salt it's usually smaller, and in an alloy it also counts how the atoms share the space.", "Our own script averages the atoms' charges, and gives any maximum of the density on a bond between two like atoms of a non-metal or metalloid to those atoms.", "Electrons between the atoms, as in an electride, count as an atom's unless the density has a maximum there.", "The remaining notes are on the crystal's structure and ground state.", "r²SCAN puts Eu's filled 4f levels too high, which narrows the gap of a compound of divalent Eu or closes it, and its volume can be 5% too small.", "r²SCAN can choose the wrong magnetic order in a metal."], "caution": "The crystal's structure or ground state is in some doubt; see the notes after the results.", "structure": {"cell": {"a": 10.919}, "sites": [["Eu", "12e", 0.2288, 0, 0.5], ["C", "24g", 0, 0.0661, 0.321], ["C", "48h", 0.0652, 0.2366, 0.2122], ["C", "48h", 0.1068, 0.1316, 0.2801]], "relaxed_in": "r²SCAN", "starting_structure": "a measured one from the Crystallography Open Database"}, "values": {"mean_charges_e": {"Eu": 1.42, "C": -0.14}, "charges_of_unlike_sites_e": {"C1": -0.21, "C2": -0.12, "C3": -0.13}, "mean_basin_volumes_Å3": {"Eu": 20.3, "C": 8.6}}, "ground_state": {"method": "r²SCAN", "program": "our DFT code", "energy_above_hull_meV_per_atom": 255, "magnetic_order": "ferromagnetic", "kind_of_order_is_decided_in_this_method": false}, "notes_on_the_results": {"notes": ["The basins leave out 2% of the cell, where the density is under 0.001 electrons per bohr³.", "The remaining notes are on the crystal's structure and ground state.", "The magnetic order is undecided, since the lowest states are too close to rank with confidence."]}, "run_times": {"this_property": ["Our DFT code, r²SCAN single point with Bader charges (66 atoms, 6×6×6 k-mesh, spin-polarised): 3.0 min on 16 vCPUs (Intel Xeon)."]}}